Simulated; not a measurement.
{"title": "Cl* + H* → HCl(g), at neighbouring atoms of two dimers in one row (Si–Cl and Si–H) on otherwise H-covered Si₀.₇₅Ge₀.₂₅(001)-2×1, strained to the lattice of Si (−1.0%)", "sort": "recombinative desorption", "process": "epitaxy on Si₀.₇₅Ge₀.₂₅ from the vapour, or its doping, pretreatment or contamination", "equation": "Cl* + H* → HCl(g)", "surface": "H-covered Si₀.₇₅Ge₀.₂₅(001)-2×1, strained to the lattice of Si (−1.0%): rows of dimers, eight to a cell. Each dangling bond bears H, except at the reacting site. The site is neighbouring atoms of two dimers in one row (Si and Si), of which the first bears Cl and the second H. In the equation, * marks a group on the surface.", "series": [{"series": "recombinative desorption, as the crystal changes (reaction: Cl* + H* → HCl(g); face: (001)-2×1; cover of the other sites: H; strain: that of growth on Si; at neighbouring atoms of two dimers in one row (Si–Cl and Si–H))", "what_changes": "the crystal", "here": "Si₀.₇₅Ge₀.₂₅"}, {"series": "recombinative desorption, as the reaction changes (crystal: Si₀.₇₅Ge₀.₂₅; face: (001)-2×1; cover of the other sites: H; site: neighbouring atoms of two dimers in one row; strain: that of growth on Si)", "what_changes": "the reaction", "here": "Cl* + H* → HCl(g), at neighbouring atoms of two dimers in one row (Si–Cl and Si–H)"}, {"series": "recombinative desorption, as the site changes (reaction: Cl* + H* → HCl(g); crystal: Si₀.₇₅Ge₀.₂₅; face: (001)-2×1; cover of the other sites: H; strain: that of growth on Si)", "what_changes": "the site", "here": "at neighbouring atoms of two dimers in one row (Si–Cl and Si–H)"}, {"series": "recombinative desorption, as the cover of the other sites changes (reaction: Cl* + H* → HCl(g); crystal: Si₀.₇₅Ge₀.₂₅; face: (001)-2×1; strain: that of growth on Si; at neighbouring atoms of two dimers in one row (Si–Cl and Si–H))", "what_changes": "the cover of the other sites", "here": "H"}, {"series": "recombinative desorption, as the site's atoms change (reaction: Cl* + H* → HCl(g); crystal: Si₀.₇₅Ge₀.₂₅; face: (001)-2×1; cover of the other sites: H; site: neighbouring atoms of two dimers in one row; strain: that of growth on Si)", "what_changes": "the site's atoms", "here": "at neighbouring atoms of two dimers in one row (Si–Cl and Si–H)"}, {"series": "recombinative desorption, as the strain changes (reaction: Cl* + H* → HCl(g); crystal: Si₀.₇₅Ge₀.₂₅; face: (001)-2×1; cover of the other sites: H; at neighbouring atoms of two dimers in one row (Si–Cl and Si–H))", "what_changes": "the strain", "here": "that of growth on Si"}], "method": {"slab": "The slab has 7 atomic layers, and was built, before its strain, at the weighted mean of the r²SCAN+rVV10 lattice constants of Si and Ge. Its atoms are in one fixed random arrangement, apart from the site's, and other arrangements would give other values. Its lowest two layers are held, as is the underside's ending of H. The top's reconstruction and cover were chosen, and weren't tested against others. For this record DFT relaxed all but the 64 held atoms of the slab's 160 (Ge₂₈Si₈₄H₄₇Cl), in a periodic cell of 15.37 by 15.37 Å at 90° (2.36 nm²) that is 25 Å high.", "dft": "Plane-wave PAW DFT in our DFT code, with a cutoff of 510 eV (around which the plane waves fade out), the single k-point (0.25, 0.25), Gaussian smearing of 0.02 eV and a dipole correction. Each gas is one molecule in a box, at the same cutoff. Structures were converged on r²SCAN+rVV10's own forces, to 0.03 eV/Å unless a doubt says otherwise, by our optimiser, in which a learned potential only chooses the next point. Each energy is then a single point with a search for lower electronic states, magnetic ones included. The values in HSE06-D3(BJ), rev-vdW-DF2, RPBE and ωB97M-V are such single points on r²SCAN+rVV10's structures, and not those methods' own minima or saddles. RPBE has no dispersion term, so can put a state that dispersion binds, as it does a large adsorbed molecule, far too high.", "search": "Paths were searched with the potential PET-MAD (PET-MAD-S 1.6, learned from r²SCAN without spin), with D3(BJ) added. From 1 choice of reacting atoms it relaxed 240 poses with the bonds half made, tried to climb from 1 of them to saddles, and drove the bonds from 30 other starts, and found 4 paths, repeats included. One of the lowest paths was then tried in DFT. A path, or another reaction altogether, may exist.", "zero_point_terms": "They are harmonic, from the vibrations of 11 atoms at and around the reacting bonds, with all the others held. Each is for r²SCAN+rVV10's own states, and needn't suit a method whose value is between others."}, "known_errors": ["This sort of step missed our check against measurements. Against 6 measured barriers to the desorption of H₂ from Si, Ge and diamond, and of HCl and HBr from Ge, with zero-point terms added and the lowest of our mechanisms for each, r²SCAN+rVV10 was off by 0.33 eV on average (15% of their mean size), and too high in 4. On the same structures the error was 0.34 eV (15%) in HSE06-D3(BJ), 0.43 eV (19%) in rev-vdW-DF2, 0.49 eV (21%) in RPBE. Of 8 differences over 0.3 eV between those cases, r²SCAN+rVV10 had the right sign in 8, and was off by 0.63 eV (39%) on average. Most of the references rest on desorption peaks with an assumed prefactor, and are uncertain by about 15%. The largest misses, on diamond, are each for one mechanism. ", "In 94 random steps of this kind, a second search with two to four times the tries found a path more than 0.1 eV lower, or one with no barrier, in 6, where barriers averaged 1.0 eV. Six slower ones hadn't ended, and neither search can find a mechanism that wasn't among its routes.", "On our structures, mostly of non-metals, VASP's single points repeated 133 of r²SCAN+rVV10's barriers to 0.008 eV on average (1% of their mean size), and 159 reaction energies to 0.012 eV (1%). A finer k-mesh moved such values by under 0.01 eV on average (under 1%), and by 0.17 eV at most.", "Energies are electronic ones, extrapolated to no smearing, with no zero-point, thermal or entropy terms and no spin–orbit coupling. They hold for this slab and coverage, and the slab's size wasn't varied for this case."], "reacting_bonds": {"where_the_product's_search_began": "the two groups join and leave", "bonds_to_form": ["Cl160–H159"], "bonds_to_break": ["Si15–H159"], "bonds_free_to_break_or_stay": ["Si11–Cl160"]}, "outcome": "No path for this step was found, so the barrier is unknown. One search ended thus: “The path has a hump, at which no saddle was found.” The product is the lowest that a separate search with the potential found, relaxed by DFT.", "values": [{"quantity": "barrier", "definition": "No path was found.", "eV": null}, {"quantity": "reaction energy", "definition": "The energy of the products apart less that of the surface before the step. It's negative where the step releases energy. The surface after is the lowest of 3 relaxed forms.", "eV": {"r²SCAN+rVV10": 3.2, "HSE06-D3(BJ)": 3.2, "rev-vdW-DF2": 3.13, "RPBE": 2.78, "ωB97M-V": 3.56}, "agreement": "The slab's 4 methods with dispersion agree on the sign, and span 0.43 eV, or 13% of r²SCAN+rVV10's value. RPBE, without dispersion, has the same sign as r²SCAN+rVV10.", "zero_point_term_to_add_eV": {"r²SCAN+rVV10": -0.08}}], "states": {"about": "All of these are r²SCAN+rVV10's, unless a key names another method. An atom's number is its place in the cell, and a bonded neighbour is any atom within about 1.3 times the sum of the covalent radii, which at a saddle can be a mere contact. Energies count from the surface before the step, with any arriving gas far away. Stiff vibrations are the harmonic ones above 1300 cm⁻¹, of the atoms around the reacting bonds alone. Bader's charges are left out where their basins were doubtful, and on a slab with covalent bonds between like atoms, where their signs can mislead. Löwdin's are on another scale, and are too positive by the electrons that their orbitals miss, as their mean shows. Atoms' moments are Hirshfeld's. A slab's gap and edges are those of the whole thin slab at its k-points, surface states and underside included, so they aren't the material's own. Those points omit Γ, so they can overstate even the slab's gap, and serve only to compare states. Where a molecule has no bound empty level, its LUMO is a state of its box. The dipole is the whole cell's, and is positive where its positive end is on top.", "in_order": [{"state": "the surface before the step", "is": "a minimum", "energy_eV": 0.0, "lengths_Å": {"Cl160–H159": 3.81, "Si15–H159": 1.49, "Si11–Cl160": 2.08}, "stiff_vibrations_per_cm": [2071, 2160, 2168], "bonded_neighbours_Å": {"Si11": "Cl160 2.08, Si27 2.34, Ge23 2.38, Ge12 2.44", "Si15": "H159 1.49, Si27 2.34, Si31 2.35, Si16 2.40", "H159": "Si15 1.49", "Cl160": "Si11 2.08"}, "loewdin_charges_e": {"Si11": 0.42, "Si15": 0.15, "H159": -0.04, "Cl160": -0.24, "mean of all atoms": 0.04}, "gap_eV": {"r²SCAN+rVV10": 1.96, "HSE06-D3(BJ)": 2.41}, "band_edges_from_the_vacuum_eV": {"r²SCAN+rVV10": {"highest_filled": -5.32, "lowest_empty": -3.36}, "HSE06-D3(BJ)": {"highest_filled": -5.56, "lowest_empty": -3.15}}, "dipole_e_Å": 0.1}, {"state": "the surface after the step", "is": "a minimum", "stiff_vibrations_per_cm": [2066, 2160], "bonded_neighbours_Å": {"Si11": "Si27 2.33, Ge23 2.37, Ge12 2.44", "Si15": "Si27 2.33, Si31 2.33, Si16 2.39"}, "loewdin_charges_e": {"Si11": 0.08, "Si15": 0.02, "mean of all atoms": 0.04}, "moments_muB": {"cell": 0.0, "Si15": 0.58, "Si11": -0.58}, "gap_eV": {"r²SCAN+rVV10": 1.24, "HSE06-D3(BJ)": 1.56}, "band_edges_from_the_vacuum_eV": {"r²SCAN+rVV10": {"highest_filled": -5.11, "lowest_empty": -3.87}, "HSE06-D3(BJ)": {"highest_filled": -5.29, "lowest_empty": -3.73}}, "dipole_e_Å": 0.2}, {"state": "the leaving gas", "is": "a molecule of HCl", "lengths_Å": {"Cl160–H159": 1.28}, "stiff_vibrations_per_cm": [2975], "bonded_neighbours_Å": {"H159": "Cl160 1.28", "Cl160": "H159 1.28"}, "loewdin_charges_e": {"H159": 0.28, "Cl160": -0.19, "mean of all atoms": 0.05}, "homo_lumo_gap_eV": {"r²SCAN+rVV10": 7.77, "HSE06-D3(BJ)": 8.29}}]}, "structures": {"about": "Positions in Å of the reacting groups and the atoms that hold them, with the vacuum along +z. The slab is periodic in its plane, so two bonded atoms may be printed a cell apart. The minima and saddles are r²SCAN+rVV10's.", "the surface before the step": "Si11 8.42 7.74 15.15; Ge12 10.86 7.70 15.18; Si15 8.42 11.54 15.14; Si16 10.82 11.53 15.15; Ge23 7.79 5.79 13.95; Si27 7.83 9.63 13.91; Si31 7.81 13.43 13.90; H159 7.87 11.54 16.53; Cl160 7.63 7.78 17.08", "the surface after the step": "Si11 8.42 7.73 15.16; Ge12 10.86 7.69 15.18; Si15 8.43 11.54 15.09; Si16 10.83 11.53 15.14; Ge23 7.79 5.79 13.96; Si27 7.81 9.62 13.94; Si31 7.81 13.44 13.89"}, "run_times": ["relaxations with the learned potential PET-MAD and D3(BJ) (160 atoms): 28 s on 8 vCPUs (AMD EPYC).", "search for the step's paths with the learned potential PET-MAD and D3(BJ), 2 runs (160 atoms): 6,318 to 7,661 s each on 16 vCPUs (AMD EPYC, Intel Xeon).", "r²SCAN+rVV10 relaxation in our DFT code, with the learned potential PET-MAD choosing the steps, 4 runs (158 to 160 atoms): 55 to 373 s each on 16 vCPUs (AMD EPYC).", "r²SCAN+rVV10 single point in our DFT code, with a search for lower electronic states, 5 runs (158 to 160 atoms): 135 to 566 s each on 16 vCPUs (AMD EPYC, Intel Xeon).", "r²SCAN+rVV10 search for saddles and their ends in our DFT code, with the learned potential PET-MAD choosing the steps, 2 runs (160 atoms): 7,639 to 11,198 s each on 16 vCPUs (AMD EPYC).", "search for the lowest product with the learned potential PET-MAD and D3(BJ) (160 atoms): 126 s on 16 vCPUs (Intel Xeon).", "r²SCAN+rVV10 relaxation of a molecule in our DFT code, with the learned potential PET-MAD choosing the steps (2 atoms): 20 s on 8 vCPUs (AMD EPYC).", "r²SCAN+rVV10 single point of a molecule in our DFT code, with a search for lower electronic states (2 atoms): 26 s on 8 vCPUs (AMD EPYC).", "rev-vdW-DF2 single point of a molecule in our DFT code, with a search for lower electronic states (2 atoms): 16 s on 8 vCPUs (AMD EPYC).", "RPBE single point of a molecule in our DFT code, with a search for lower electronic states (2 atoms): 9 s on 8 vCPUs (AMD EPYC).", "HSE06-D3(BJ) single point of a molecule in our DFT code, with a search for lower electronic states (2 atoms): 15 s on 8 vCPUs (AMD EPYC).", "ωB97M-V single point of a molecule in our DFT code, with a search for lower electronic states (2 atoms): 49 s on 8 vCPUs (AMD EPYC).", "rev-vdW-DF2 single point in our DFT code, with a search for lower electronic states, 2 runs (158 to 160 atoms): 126 to 191 s each on 16 vCPUs (AMD EPYC).", "RPBE single point in our DFT code, with a search for lower electronic states, 2 runs (158 to 160 atoms): 105 to 166 s each on 16 vCPUs (AMD EPYC).", "HSE06-D3(BJ) single point in our DFT code, with a search for lower electronic states (160 atoms): 28 s on one H200.", "ωB97M-V single point in our DFT code, with a search for lower electronic states (160 atoms): 87 s on one H200.", "HSE06-D3(BJ) single point in our DFT code, with a search for lower electronic states (158 atoms): 27 s on one H100.", "ωB97M-V single point in our DFT code, with a search for lower electronic states (158 atoms): 102 s on one H100.", "r²SCAN+rVV10 force constants by finite differences in our DFT code, 2 runs (158 to 160 atoms): 939 to 2,441 s each on 16 vCPUs (AMD EPYC).", "r²SCAN+rVV10 force constants by finite differences in our DFT code (2 atoms): 30 s on 8 vCPUs (AMD EPYC)."]}